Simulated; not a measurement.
{"material": "amorphous Si₀.₆Al₀.₄O₁.₈ on Ge", "family": "amorphous oxides melted in DFT on cubic channels", "design": {"channel": "Ge", "host": "Si", "guest": "Al", "share": 0.4, "nitrogen": 0}, "what": "one periodic stack of amorphous Si₀.₆Al₀.₄O₁.₈ and Ge(001), with two interfaces", "formula": "Al20Ge88O106Si30", "method": "A stack is periodic, with two abrupt interfaces on Ge(001), and has no native oxide, interlayer, hydrogen or fixed charge. The insulator has just enough extra anions to take the electrons of the faces' cut bonds. The insulator was first melted and quenched between the faces by the learned potential PET-MAD. It was melted again by Langevin dynamics in r²SCAN (420 eV, Γ point, steps of 3 fs, every mass set to 25 u), for 3.6 ps at 4500 K, and cooled over 8.1 ps. The channel was held as the potential had left it, and its outer three planes were freed below 1100 K. Then r²SCAN relaxed it for up to about eight steps at one k-point, with the channel's inner planes held, and lined up the two sides by the potentials at their atoms. The insulator's edges are medians over 6 cells of the glass alone, which PET-MAD quenched and r²SCAN relaxed. They are from PBE0 with 1/ε∞ of exact exchange, in one snapshot of PET-MAD's zero-point and 300 K vibrations. The channel's edges are HSE06's at r²SCAN's lattice, with the valence edge raised as spin–orbit coupling raises r²SCAN's. The code is our DFT code, but for the channel's lattice and spin–orbit shift and the glass's ε∞, which are VASP's.", "check_against_measurements": {"summary": "This method failed its check, on eight pairs whose measured values were already known, all by internal photoemission in one group. The insulator's conduction edge over the channel's valence edge was 0.46 eV off about its mean miss (root mean square), where 0.35 was asked. The same stacks gave about 0.6 without the DFT melt, and one value for every pair would give 0.22. The edge lay 0.4 eV too low on silicon, on average, with ZrO₂'s 0.9 eV too low, and 0.4 eV too high on Ge and GaAs. Barriers for holes weren't scored. The channel's gap, which the barrier for electrons subtracts, is unchecked, as are the density, the permittivity and the bonds.", "properties": {}}, "caveats": ["The channel's faces keep much of the shape that the potential gave them. In trials, about three quarters of silicon's bonds to the insulator outlasted the DFT melt, and a third of Ge's and GaAs's. A silica-rich glass may melt only in part, as half or more of a silica layer's bonds outlasted it too.", "A stack has a gap if r²SCAN gives it over 0.3 eV at its one k-point. The others are averaged in, and the mean is unsound if they are the majority.", "By our own rule, a cell is partly crystallised if its cations' strongest Bragg peak is over half a perfect crystal's. Glassy ones have 0.15 to 0.4 of it, and some lie between.", "The hybrid's gaps of these glasses can miss those of real films by about 2 eV either way. Silica's is 9.9 eV against a measured 8.9 (Afanas'ev and Stesmans, 2000)."], "this_stack": {"electron_barrier_ev": 3.718, "hole_barrier_ev": 4.372, "r2scan_gap_at_one_k_point_ev": 1.19}, "mean_of_all_stacks": {"electron_barrier_ev": 4.176, "hole_barrier_ev": 3.915, "percent_with_a_gap": 75.0}, "partly_crystallised": false, "strongest_bragg_peak_of_the_cations": 0.201, "mean_atom_of_the_channel_faces": {"bonds_to_insulator_anions": 1.875, "bonds_to_insulator_cations": 0.125, "bonds_along_the_face": 0.125, "share_with_under_four_bonds": 0.062}, "largest_force_left_ev_angstrom": 0.076, "without_the_dft_melt": {"electron_barrier_ev": 4.169, "hole_barrier_ev": 3.92}, "share_of_face_bonds_that_outlasted_the_dft_melt": 0.58, "share_of_insulator_bonds_that_outlasted_it": 0.4, "oxygen_oxygen_bonds": 0, "structure_from_learned_potential": {"lattice_angstrom": [[11.361, 0.0, 0.0], [0.0, 11.361, 0.0], [0.0, 0.0, 32.679]], "sites_fractional": [["Ge", 0.9032, 0.0242, 0.4548], ["Ge", 0.2623, 0.2261, 0.4363], ["Ge", 0.9788, 0.4774, 0.4305], ["Ge", 0.2392, 0.7991, 0.4323], ["Ge", 0.4996, 0.9166, 0.4541], ["Ge", 0.7553, 0.2881, 0.4273], ["Ge", 0.5333, 0.5458, 0.4216], ["Ge", 0.702, 0.6862, 0.4283], ["Ge", 0.1326, 0.3639, 0.3946], ["Ge", 0.3873, 0.1001, 0.3921], ["Ge", 0.0945, 0.9091, 0.3901], ["Ge", 0.3584, 0.6396, 0.393], ["Ge", 0.6139, 0.383, 0.3828], ["Ge", 0.8682, 0.1335, 0.3903], ["Ge", 0.6176, 0.8607, 0.3934], ["Ge", 0.8732, 0.6197, 0.3883], ["Ge", 0.0064, 0.2505, 0.3484], ["Ge", 0.2481, 0.9984, 0.3468], ["Ge", 0.0019, 0.7535, 0.3486], ["Ge", 0.2464, 0.4985, 0.35], ["Ge", 0.4904, 0.2421, 0.3473], ["Ge", 0.7441, 0.9944, 0.3503], ["Ge", 0.4918, 0.7491, 0.3469], ["Ge", 0.7509, 0.5003, 0.344], ["Ge", 0.125, 0.125, 0.3042], ["Ge", 0.375, 0.375, 0.3042], ["Ge", 0.125, 0.625, 0.3042], ["Ge", 0.375, 0.875, 0.3042], ["Ge", 0.625, 0.125, 0.3042], ["Ge", 0.875, 0.375, 0.3042], ["Ge", 0.625, 0.625, 0.3042], ["Ge", 0.875, 0.875, 0.3042], ["Ge", 0.0, 0.0, 0.2607], ["Ge", 0.25, 0.25, 0.2607], ["Ge", 0.0, 0.5, 0.2607], ["Ge", 0.25, 0.75, 0.2607], ["Ge", 0.5, 0.0, 0.2607], ["Ge", 0.75, 0.25, 0.2607], ["Ge", 0.5, 0.5, 0.2607], ["Ge", 0.75, 0.75, 0.2607], ["Ge", 0.125, 0.375, 0.2173], ["Ge", 0.375, 0.125, 0.2173], ["Ge", 0.125, 0.875, 0.2173], ["Ge", 0.375, 0.625, 0.2173], ["Ge", 0.625, 0.375, 0.2173], ["Ge", 0.875, 0.125, 0.2173], ["Ge", 0.625, 0.875, 0.2173], ["Ge", 0.875, 0.625, 0.2173], ["Ge", 0.0, 0.25, 0.1738], ["Ge", 0.25, 0.0, 0.1738], ["Ge", 0.0, 0.75, 0.1738], ["Ge", 0.25, 0.5, 0.1738], ["Ge", 0.5, 0.25, 0.1738], ["Ge", 0.75, 0.0, 0.1738], ["Ge", 0.5, 0.75, 0.1738], ["Ge", 0.75, 0.5, 0.1738], ["Ge", 0.125, 0.125, 0.1304], ["Ge", 0.375, 0.375, 0.1304], ["Ge", 0.125, 0.625, 0.1304], ["Ge", 0.375, 0.875, 0.1304], ["Ge", 0.625, 0.125, 0.1304], ["Ge", 0.875, 0.375, 0.1304], ["Ge", 0.625, 0.625, 0.1304], ["Ge", 0.875, 0.875, 0.1304], ["Ge", 0.0032, 0.9914, 0.0863], ["Ge", 0.262, 0.2407, 0.0892], ["Ge", 0.9977, 0.5002, 0.088], ["Ge", 0.2506, 0.755, 0.0877], ["Ge", 0.5076, 0.0017, 0.0828], ["Ge", 0.751, 0.2484, 0.0867], ["Ge", 0.5026, 0.5036, 0.0878], ["Ge", 0.7577, 0.7527, 0.0828], ["Ge", 0.1384, 0.3761, 0.0537], ["Ge", 0.3803, 0.1293, 0.0391], ["Ge", 0.1308, 0.8688, 0.0406], ["Ge", 0.3852, 0.6412, 0.0463], ["Ge", 0.6228, 0.3737, 0.0452], ["Ge", 0.8838, 0.1259, 0.0458], ["Ge", 0.652, 0.8977, 0.0367], ["Ge", 0.8918, 0.624, 0.0389], ["Ge", 0.0405, 0.2314, 0.0128], ["Ge", 0.2334, 0.017, 0.9987], ["Ge", 0.0623, 0.7005, 0.9961], ["Ge", 0.2594, 0.5027, 0.0127], ["Ge", 0.4667, 0.3014, 0.9998], ["Ge", 0.7975, 0.0257, 0.9871], ["Ge", 0.5281, 0.7528, 0.0017], ["Ge", 0.7376, 0.5089, 0.0026], ["O", 0.6793, 0.2601, 0.8142], ["O", 0.3934, 0.4256, 0.535], ["O", 0.1363, 0.7564, 0.778], ["Al", 0.3152, 0.6664, 0.8593], ["Si", 0.1111, 0.1273, 0.7698], ["O", 0.433, 0.9147, 0.7903], ["O", 0.1582, 0.7577, 0.482], ["Al", 0.6805, 0.5718, 0.8549], ["Si", 0.6453, 0.3469, 0.6497], ["O", 0.3449, 0.9074, 0.4474], ["O", 0.0514, 0.1308, 0.8144], ["Al", 0.2111, 0.9003, 0.6391], ["Si", 0.8988, 0.8124, 0.9405], ["O", 0.2993, 0.4511, 0.6736], ["Al", 0.0797, 0.4031, 0.7483], ["O", 0.7027, 0.6433, 0.6167], ["O", 0.6515, 0.1138, 0.5385], ["O", 0.6125, 0.438, 0.8594], ["O", 0.9329, 0.0743, 0.6692], ["O", 0.3671, 0.0865, 0.5386], ["O", 0.0927, 0.7949, 0.6207], ["O", 0.752, 0.6162, 0.8068], ["Si", 0.6592, 0.105, 0.4912], ["Si", 0.8776, 0.903, 0.8512], ["O", 0.0735, 0.4235, 0.6966], ["O", 0.7479, 0.4468, 0.6571], ["O", 0.0036, 0.8693, 0.8309], ["Al", 0.0454, 0.5245, 0.5821], ["Si", 0.0844, 0.269, 0.5893], ["Al", 0.2179, 0.1023, 0.5234], ["O", 0.6249, 0.0261, 0.6796], ["O", 0.4801, 0.8456, 0.69], ["O", 0.0105, 0.2084, 0.8992], ["O", 0.0229, 0.0469, 0.7416], ["O", 0.5477, 0.8231, 0.845], ["Al", 0.501, 0.7954, 0.8975], ["O", 0.9986, 0.8135, 0.5447], ["O", 0.6601, 0.1217, 0.7522], ["O", 0.5129, 0.088, 0.6051], ["O", 0.6969, 0.7985, 0.5521], ["O", 0.9086, 0.5483, 0.6046], ["O", 0.9862, 0.4387, 0.9077], ["O", 0.2324, 0.0969, 0.8768], ["O", 0.8674, 0.8246, 0.8929], ["O", 0.0235, 0.7446, 0.9464], ["Si", 0.4669, 0.2599, 0.9147], ["O", 0.5389, 0.0596, 0.4684], ["O", 0.1826, 0.156, 0.4742], ["Al", 0.3867, 0.0575, 0.7663], ["O", 0.6159, 0.6145, 0.9913], ["Al", 0.836, 0.4359, 0.9078], ["O", 0.443, 0.9541, 0.8885], ["O", 0.6272, 0.255, 0.6879], ["O", 0.3852, 0.561, 0.6079], ["Si", 0.9122, 0.0876, 0.6204], ["Si", 0.2536, 0.3901, 0.8822], ["O", 0.9111, 0.9347, 0.9665], ["Al", 0.8975, 0.5514, 0.8189], ["Si", 0.0143, 0.9896, 0.6972], ["O", 0.2773, 0.9518, 0.9538], ["Si", 0.3968, 0.0509, 0.5838], ["O", 0.5201, 0.4159, 0.647], ["O", 0.6016, 0.7565, 0.7727], ["O", 0.7844, 0.8454, 0.8186], ["Si", 0.6084, 0.8886, 0.6719], ["Al", 0.5079, 0.9823, 0.8397], ["O", 0.1667, 0.3343, 0.846], ["O", 0.1643, 0.5889, 0.9814], ["O", 0.3087, 0.9685, 0.6074], ["O", 0.4588, 0.6184, 0.6797], ["O", 0.2403, 0.5234, 0.861], ["O", 0.4746, 0.1255, 0.8059], ["Si", 0.0933, 0.7626, 0.8253], ["O", 0.1686, 0.9578, 0.5225], ["O", 0.5248, 0.8253, 0.4964], ["O", 0.1608, 0.1768, 0.5642], ["Al", 0.857, 0.1494, 0.8998], ["O", 0.9874, 0.4439, 0.7937], ["O", 0.3248, 0.7116, 0.7348], ["Al", 0.3262, 0.035, 0.9116], ["O", 0.7962, 0.7376, 0.9615], ["O", 0.3994, 0.6763, 0.8129], ["Si", 0.1934, 0.662, 0.7474], ["Si", 0.4159, 0.5076, 0.6521], ["O", 0.2008, 0.7658, 0.8554], ["O", 0.8638, 0.6458, 0.676], ["O", 0.9827, 0.3118, 0.9707], ["Si", 0.6218, 0.1361, 0.7992], ["Al", 0.6566, 0.1375, 0.5907], ["Si", 0.7395, 0.7499, 0.7861], ["O", 0.987, 0.9095, 0.4727], ["O", 0.6371, 0.6709, 0.8911], ["O", 0.5658, 0.2176, 0.8822], ["Al", 0.6749, 0.6656, 0.9421], ["O", 0.7129, 0.6947, 0.4824], ["O", 0.8361, 0.7341, 0.7505], ["O", 0.5433, 0.6347, 0.54], ["Si", 0.164, 0.4229, 0.6596], ["O", 0.4497, 0.1126, 0.7214], ["Al", 0.4499, 0.5391, 0.5624], ["Si", 0.4855, 0.7829, 0.8019], ["Si", 0.3759, 0.4425, 0.4867], ["Si", 0.7176, 0.7774, 0.6003], ["O", 0.7799, 0.0626, 0.6078], ["Si", 0.6577, 0.3055, 0.8602], ["O", 0.1312, 0.1316, 0.9854], ["O", 0.8554, 0.81, 0.6091], ["O", 0.1226, 0.2619, 0.7543], ["O", 0.1875, 0.3528, 0.9246], ["O", 0.1311, 0.5417, 0.6307], ["O", 0.3949, 0.6907, 0.9015], ["Si", 0.0478, 0.3266, 0.9269], ["O", 0.0298, 0.6281, 0.8314], ["O", 0.1186, 0.6573, 0.7061], ["O", 0.0561, 0.3841, 0.5634], ["O", 0.1821, 0.5266, 0.7702], ["O", 0.8664, 0.3793, 0.4476], ["O", 0.7839, 0.2939, 0.8876], ["O", 0.2703, 0.5341, 0.4769], ["O", 0.125, 0.6124, 0.5497], ["Si", 0.8087, 0.5652, 0.6382], ["O", 0.3935, 0.1573, 0.9351], ["O", 0.7157, 0.8188, 0.6929], ["O", 0.7535, 0.5043, 0.9469], ["O", 0.6662, 0.2816, 0.6074], ["O", 0.6518, 0.0312, 0.83], ["Al", 0.141, 0.6794, 0.6549], ["O", 0.8682, 0.0372, 0.8649], ["O", 0.6196, 0.8573, 0.6236], ["O", 0.1593, 0.3095, 0.6306], ["O", 0.6917, 0.2322, 0.4716], ["O", 0.2806, 0.7646, 0.658], ["Si", 0.8445, 0.7656, 0.702], ["Al", 0.1249, 0.4899, 0.8224], ["O", 0.9994, 0.9883, 0.5984], ["Si", 0.6181, 0.7349, 0.5175], ["O", 0.5418, 0.3164, 0.9526], ["O", 0.961, 0.2125, 0.6051], ["O", 0.3875, 0.3545, 0.8882], ["O", 0.7806, 0.1202, 0.9455], ["O", 0.5602, 0.7903, 0.9494], ["Si", 0.5857, 0.1332, 0.7095], ["Al", 0.1197, 0.175, 0.8575], ["O", 0.3613, 0.3211, 0.4613], ["O", 0.3564, 0.4073, 0.9864], ["O", 0.1437, 0.9726, 0.6777], ["O", 0.7641, 0.0092, 0.4765], ["Al", 0.1459, 0.5987, 0.4989], ["O", 0.9494, 0.8593, 0.6965], ["O", 0.8256, 0.5239, 0.8652], ["Si", 0.3894, 0.7366, 0.6914], ["Si", 0.0801, 0.862, 0.5078], ["Si", 0.9818, 0.8495, 0.5923], ["O", 0.0219, 0.5562, 0.4722], ["O", 0.5023, 0.4968, 0.4711], ["O", 0.2393, 0.0673, 0.7698]]}, "structure_after_r2scan_melt": {"lattice_angstrom": [[11.361, 0.0, 0.0], [0.0, 11.361, 0.0], [0.0, 0.0, 32.679]], "sites_fractional": [["Ge", 0.9355, 0.032, 0.4461], ["Ge", 0.2629, 0.2753, 0.4342], ["Ge", 0.9672, 0.4866, 0.4345], ["Ge", 0.2977, 0.8008, 0.4437], ["Ge", 0.5195, 0.9798, 0.4408], ["Ge", 0.7666, 0.2713, 0.4296], ["Ge", 0.5431, 0.5632, 0.4246], ["Ge", 0.7091, 0.7067, 0.4289], ["Ge", 0.1294, 0.3957, 0.3928], ["Ge", 0.3491, 0.1225, 0.3883], ["Ge", 0.1409, 0.8639, 0.3955], ["Ge", 0.3715, 0.6479, 0.3911], ["Ge", 0.6162, 0.385, 0.3922], ["Ge", 0.8694, 0.1359, 0.3864], ["Ge", 0.6356, 0.8733, 0.3904], ["Ge", 0.8675, 0.6225, 0.3893], ["Ge", 0.0116, 0.2593, 0.3485], ["Ge", 0.2394, 0.9934, 0.3453], ["Ge", 0.9998, 0.7547, 0.35], ["Ge", 0.2564, 0.5121, 0.3483], ["Ge", 0.4983, 0.2449, 0.349], ["Ge", 0.7526, 0.9996, 0.3471], ["Ge", 0.5038, 0.7583, 0.3453], ["Ge", 0.7492, 0.4942, 0.3467], ["Ge", 0.125, 0.125, 0.3042], ["Ge", 0.375, 0.375, 0.3042], ["Ge", 0.125, 0.625, 0.3042], ["Ge", 0.375, 0.875, 0.3042], ["Ge", 0.625, 0.125, 0.3042], ["Ge", 0.875, 0.375, 0.3042], ["Ge", 0.625, 0.625, 0.3042], ["Ge", 0.875, 0.875, 0.3042], ["Ge", 0.0, 0.0, 0.2607], ["Ge", 0.25, 0.25, 0.2607], ["Ge", 0.0, 0.5, 0.2607], ["Ge", 0.25, 0.75, 0.2607], ["Ge", 0.5, 0.0, 0.2607], ["Ge", 0.75, 0.25, 0.2607], ["Ge", 0.5, 0.5, 0.2607], ["Ge", 0.75, 0.75, 0.2607], ["Ge", 0.125, 0.375, 0.2173], ["Ge", 0.375, 0.125, 0.2173], ["Ge", 0.125, 0.875, 0.2173], ["Ge", 0.375, 0.625, 0.2173], ["Ge", 0.625, 0.375, 0.2173], ["Ge", 0.875, 0.125, 0.2173], ["Ge", 0.625, 0.875, 0.2173], ["Ge", 0.875, 0.625, 0.2173], ["Ge", 0.0, 0.25, 0.1738], ["Ge", 0.25, 0.0, 0.1738], ["Ge", 0.0, 0.75, 0.1738], ["Ge", 0.25, 0.5, 0.1738], ["Ge", 0.5, 0.25, 0.1738], ["Ge", 0.75, 0.0, 0.1738], ["Ge", 0.5, 0.75, 0.1738], ["Ge", 0.75, 0.5, 0.1738], ["Ge", 0.125, 0.125, 0.1304], ["Ge", 0.375, 0.375, 0.1304], ["Ge", 0.125, 0.625, 0.1304], ["Ge", 0.375, 0.875, 0.1304], ["Ge", 0.625, 0.125, 0.1304], ["Ge", 0.875, 0.375, 0.1304], ["Ge", 0.625, 0.625, 0.1304], ["Ge", 0.875, 0.875, 0.1304], ["Ge", 0.9901, 0.9993, 0.0853], ["Ge", 0.2594, 0.2398, 0.0905], ["Ge", 0.995, 0.5, 0.0877], ["Ge", 0.2478, 0.7549, 0.0883], ["Ge", 0.5035, 0.997, 0.0837], ["Ge", 0.7477, 0.2489, 0.0861], ["Ge", 0.5017, 0.4944, 0.0872], ["Ge", 0.7498, 0.7479, 0.0901], ["Ge", 0.1336, 0.3716, 0.054], ["Ge", 0.3619, 0.1096, 0.0401], ["Ge", 0.1079, 0.8574, 0.0444], ["Ge", 0.3715, 0.6266, 0.0485], ["Ge", 0.6055, 0.3515, 0.0418], ["Ge", 0.8651, 0.1282, 0.0387], ["Ge", 0.6388, 0.8607, 0.0425], ["Ge", 0.8632, 0.6249, 0.044], ["Ge", 0.0201, 0.249, 0.011], ["Ge", 0.1977, 0.0148, 0.0012], ["Ge", 0.0217, 0.6948, 0.0007], ["Ge", 0.2705, 0.4767, 0.0095], ["Ge", 0.4548, 0.2538, 0.9949], ["Ge", 0.7802, 0.0162, 0.9782], ["Ge", 0.5119, 0.7219, 0.0065], ["Ge", 0.7096, 0.5117, 0.0064], ["O", 0.688, 0.0613, 0.7997], ["O", 0.5452, 0.3093, 0.5051], ["O", 0.9376, 0.7146, 0.7425], ["Al", 0.6849, 0.1493, 0.8463], ["Si", 0.007, 0.7757, 0.8503], ["O", 0.1101, 0.2533, 0.8341], ["O", 0.9704, 0.5441, 0.4853], ["Al", 0.4224, 0.182, 0.8937], ["Si", 0.5933, 0.4333, 0.7016], ["O", 0.3754, 0.9826, 0.4196], ["O", 0.8704, 0.7385, 0.8553], ["Al", 0.5846, 0.924, 0.5313], ["Si", 0.6797, 0.5137, 0.911], ["O", 0.4804, 0.6858, 0.6887], ["Al", 0.0845, 0.4176, 0.7221], ["O", 0.835, 0.7311, 0.5893], ["O", 0.5737, 0.0966, 0.5318], ["O", 0.5779, 0.1144, 0.8837], ["O", 0.9025, 0.2521, 0.6739], ["O", 0.2203, 0.2201, 0.5616], ["O", 0.4966, 0.2767, 0.5972], ["O", 0.7441, 0.5128, 0.8104], ["Si", 0.5974, 0.1831, 0.4918], ["Si", 0.0565, 0.5049, 0.9625], ["O", 0.2257, 0.3864, 0.7111], ["O", 0.6254, 0.5191, 0.6631], ["O", 0.6603, 0.2965, 0.8292], ["Al", 0.1786, 0.8301, 0.7071], ["Si", 0.1364, 0.3281, 0.5782], ["Al", 0.1345, 0.0681, 0.4822], ["O", 0.7277, 0.1035, 0.6751], ["O", 0.4814, 0.6258, 0.6101], ["O", 0.8809, 0.0173, 0.9373], ["O", 0.0052, 0.8452, 0.8062], ["O", 0.6148, 0.7108, 0.8285], ["Al", 0.3527, 0.8626, 0.9339], ["O", 0.0314, 0.8482, 0.5994], ["O", 0.3725, 0.7512, 0.8372], ["O", 0.5084, 0.9001, 0.4853], ["O", 0.7529, 0.7217, 0.4814], ["O", 0.1858, 0.9095, 0.6609], ["O", 0.8774, 0.2417, 0.9272], ["O", 0.4289, 0.3202, 0.8644], ["O", 0.9811, 0.5081, 0.9212], ["O", 0.1965, 0.4904, 0.9601], ["Si", 0.5883, 0.9869, 0.9096], ["O", 0.5274, 0.1332, 0.4526], ["O", 0.1857, 0.2059, 0.4722], ["Al", 0.2592, 0.6779, 0.865], ["O", 0.7466, 0.4611, 0.9539], ["Al", 0.879, 0.392, 0.9295], ["O", 0.5448, 0.4732, 0.9066], ["O", 0.8014, 0.1903, 0.7436], ["O", 0.3154, 0.7981, 0.7284], ["Si", 0.9527, 0.1821, 0.6345], ["Si", 0.1576, 0.1316, 0.859], ["O", 0.6406, 0.023, 0.955], ["Al", 0.1269, 0.0289, 0.775], ["Si", 0.9577, 0.8445, 0.7606], ["O", 0.2249, 0.9417, 0.9538], ["Si", 0.2545, 0.0816, 0.5608], ["O", 0.3409, 0.5608, 0.7392], ["O", 0.6039, 0.4984, 0.745], ["O", 0.5069, 0.0503, 0.741], ["Si", 0.7462, 0.0475, 0.6301], ["Al", 0.3704, 0.0679, 0.7186], ["O", 0.2405, 0.0697, 0.7432], ["O", 0.0138, 0.7887, 0.9587], ["O", 0.3854, 0.0601, 0.5809], ["O", 0.3228, 0.6985, 0.5613], ["O", 0.1715, 0.0306, 0.825], ["O", 0.378, 0.0686, 0.667], ["Si", 0.0043, 0.2633, 0.8011], ["O", 0.9845, 0.0816, 0.4933], ["O", 0.7349, 0.9152, 0.5269], ["O", 0.0546, 0.4004, 0.5459], ["Al", 0.7248, 0.7551, 0.8689], ["O", 0.9888, 0.5155, 0.7013], ["O", 0.1046, 0.7069, 0.6903], ["Al", 0.1169, 0.8465, 0.9261], ["O", 0.7732, 0.4267, 0.8835], ["O", 0.0363, 0.3406, 0.7623], ["Si", 0.4024, 0.6864, 0.7304], ["Si", 0.5616, 0.6423, 0.6512], ["O", 0.8888, 0.3209, 0.8222], ["O", 0.8793, 0.7067, 0.6665], ["O", 0.9798, 0.3849, 0.9806], ["Si", 0.4907, 0.7789, 0.8139], ["Al", 0.5247, 0.1338, 0.584], ["Si", 0.7707, 0.394, 0.8326], ["O", 0.089, 0.9749, 0.4364], ["O", 0.5072, 0.481, 0.8248], ["O", 0.4494, 0.9611, 0.9122], ["Al", 0.6071, 0.5692, 0.7936], ["O", 0.9416, 0.8155, 0.5227], ["O", 0.6587, 0.7404, 0.6421], ["O", 0.4066, 0.4555, 0.5397], ["Si", 0.3538, 0.4179, 0.7304], ["O", 0.6796, 0.3233, 0.6948], ["Al", 0.3996, 0.3815, 0.5867], ["Si", 0.4453, 0.4644, 0.8703], ["Si", 0.4566, 0.4155, 0.4937], ["Si", 0.9615, 0.7566, 0.5678], ["O", 0.0156, 0.0562, 0.6462], ["Si", 0.5439, 0.0437, 0.7876], ["O", 0.1146, 0.1428, 0.9866], ["O", 0.0243, 0.6292, 0.56], ["O", 0.0409, 0.8761, 0.883], ["O", 0.0496, 0.1149, 0.8934], ["O", 0.4953, 0.7031, 0.7698], ["O", 0.2494, 0.7699, 0.9099], ["Si", 0.9112, 0.1209, 0.9031], ["O", 0.9824, 0.1234, 0.784], ["O", 0.8223, 0.1132, 0.8638], ["O", 0.2481, 0.4259, 0.5906], ["O", 0.3963, 0.344, 0.7694], ["O", 0.884, 0.359, 0.4467], ["O", 0.4932, 0.1568, 0.8119], ["O", 0.3591, 0.3737, 0.4607], ["O", 0.3796, 0.8348, 0.6236], ["Si", 0.9759, 0.6569, 0.6988], ["O", 0.4476, 0.2131, 0.9447], ["O", 0.8033, 0.9166, 0.6351], ["O", 0.6974, 0.6507, 0.9059], ["O", 0.8404, 0.1389, 0.6069], ["O", 0.5971, 0.6042, 0.986], ["Al", 0.3291, 0.9741, 0.6309], ["O", 0.3316, 0.5434, 0.876], ["O", 0.6216, 0.0396, 0.6072], ["O", 0.4535, 0.395, 0.6945], ["O", 0.7335, 0.1974, 0.4772], ["O", 0.5285, 0.8182, 0.5634], ["Si", 0.7942, 0.7726, 0.6347], ["Al", 0.4874, 0.3127, 0.811], ["O", 0.1893, 0.0126, 0.5975], ["Si", 0.8179, 0.8414, 0.4982], ["O", 0.7646, 0.8883, 0.01], ["O", 0.0489, 0.2721, 0.6128], ["O", 0.278, 0.1453, 0.8833], ["O", 0.6656, 0.8889, 0.8872], ["O", 0.4342, 0.7855, 0.9679], ["Si", 0.777, 0.2202, 0.6979], ["Al", 0.8309, 0.0694, 0.7731], ["O", 0.2296, 0.0157, 0.5192], ["O", 0.3931, 0.3959, 0.9942], ["O", 0.0776, 0.9096, 0.7398], ["O", 0.8509, 0.9063, 0.454], ["Al", 0.2845, 0.5606, 0.548], ["O", 0.8503, 0.931, 0.7536], ["O", 0.5124, 0.9171, 0.8082], ["Si", 0.4297, 0.7502, 0.5886], ["Si", 0.055, 0.5317, 0.5243], ["Si", 0.0898, 0.949, 0.6274], ["O", 0.1898, 0.5472, 0.5096], ["O", 0.52, 0.5326, 0.4781], ["O", 0.112, 0.677, 0.8485]]}, "structure_after_r2scan": {"lattice_angstrom": [[11.361, 0.0, 0.0], [0.0, 11.361, 0.0], [0.0, 0.0, 32.679]], "sites_fractional": [["Ge", 0.9417, 0.0265, 0.4449], ["Ge", 0.2623, 0.2743, 0.4314], ["Ge", 0.9704, 0.4843, 0.4351], ["Ge", 0.2944, 0.8012, 0.4449], ["Ge", 0.5265, 0.9631, 0.4378], ["Ge", 0.7648, 0.2753, 0.4324], ["Ge", 0.5463, 0.5584, 0.4267], ["Ge", 0.7127, 0.6991, 0.4296], ["Ge", 0.1268, 0.3914, 0.3922], ["Ge", 0.3542, 0.1182, 0.3895], ["Ge", 0.1446, 0.8677, 0.3949], ["Ge", 0.374, 0.6475, 0.3939], ["Ge", 0.6198, 0.383, 0.3912], ["Ge", 0.8651, 0.1357, 0.3881], ["Ge", 0.6408, 0.8639, 0.3878], ["Ge", 0.8714, 0.6211, 0.3894], ["Ge", 0.0065, 0.2561, 0.3486], ["Ge", 0.2408, 0.9946, 0.3447], ["Ge", 0.0008, 0.7542, 0.3504], ["Ge", 0.2567, 0.511, 0.3487], ["Ge", 0.4989, 0.2443, 0.3497], ["Ge", 0.7519, 0.0005, 0.346], ["Ge", 0.5006, 0.7533, 0.346], ["Ge", 0.7499, 0.4961, 0.3457], ["Ge", 0.125, 0.125, 0.3042], ["Ge", 0.375, 0.375, 0.3042], ["Ge", 0.125, 0.625, 0.3042], ["Ge", 0.375, 0.875, 0.3042], ["Ge", 0.625, 0.125, 0.3042], ["Ge", 0.875, 0.375, 0.3042], ["Ge", 0.625, 0.625, 0.3042], ["Ge", 0.875, 0.875, 0.3042], ["Ge", 0.0, 0.0, 0.2607], ["Ge", 0.25, 0.25, 0.2607], ["Ge", 0.0, 0.5, 0.2607], ["Ge", 0.25, 0.75, 0.2607], ["Ge", 0.5, 0.0, 0.2607], ["Ge", 0.75, 0.25, 0.2607], ["Ge", 0.5, 0.5, 0.2607], ["Ge", 0.75, 0.75, 0.2607], ["Ge", 0.125, 0.375, 0.2173], ["Ge", 0.375, 0.125, 0.2173], ["Ge", 0.125, 0.875, 0.2173], ["Ge", 0.375, 0.625, 0.2173], ["Ge", 0.625, 0.375, 0.2173], ["Ge", 0.875, 0.125, 0.2173], ["Ge", 0.625, 0.875, 0.2173], ["Ge", 0.875, 0.625, 0.2173], ["Ge", 0.0, 0.25, 0.1738], ["Ge", 0.25, 0.0, 0.1738], ["Ge", 0.0, 0.75, 0.1738], ["Ge", 0.25, 0.5, 0.1738], ["Ge", 0.5, 0.25, 0.1738], ["Ge", 0.75, 0.0, 0.1738], ["Ge", 0.5, 0.75, 0.1738], ["Ge", 0.75, 0.5, 0.1738], ["Ge", 0.125, 0.125, 0.1304], ["Ge", 0.375, 0.375, 0.1304], ["Ge", 0.125, 0.625, 0.1304], ["Ge", 0.375, 0.875, 0.1304], ["Ge", 0.625, 0.125, 0.1304], ["Ge", 0.875, 0.375, 0.1304], ["Ge", 0.625, 0.625, 0.1304], ["Ge", 0.875, 0.875, 0.1304], ["Ge", 0.9912, 1.0, 0.0842], ["Ge", 0.2613, 0.2388, 0.0896], ["Ge", 0.9974, 0.5016, 0.0875], ["Ge", 0.2477, 0.7553, 0.0887], ["Ge", 0.5065, 0.9987, 0.0831], ["Ge", 0.7475, 0.2504, 0.0858], ["Ge", 0.5001, 0.494, 0.0874], ["Ge", 0.752, 0.7465, 0.0893], ["Ge", 0.1394, 0.374, 0.0535], ["Ge", 0.3679, 0.1143, 0.0392], ["Ge", 0.1118, 0.8602, 0.0437], ["Ge", 0.3732, 0.6275, 0.049], ["Ge", 0.6127, 0.359, 0.0414], ["Ge", 0.8665, 0.1331, 0.0381], ["Ge", 0.6409, 0.8635, 0.0417], ["Ge", 0.8693, 0.6263, 0.0431], ["Ge", 0.0249, 0.2532, 0.0098], ["Ge", 0.2003, 0.0199, 0.001], ["Ge", 0.0255, 0.6979, 0.9993], ["Ge", 0.2724, 0.48, 0.0084], ["Ge", 0.4636, 0.2603, 0.9947], ["Ge", 0.7838, 0.0193, 0.9787], ["Ge", 0.5138, 0.7256, 0.0065], ["Ge", 0.7138, 0.5165, 0.006], ["O", 0.7002, 0.0595, 0.7984], ["O", 0.5218, 0.287, 0.5016], ["O", 0.9475, 0.7165, 0.7437], ["Al", 0.6857, 0.1488, 0.8451], ["Si", 0.0077, 0.7824, 0.8493], ["O", 0.1218, 0.2525, 0.8343], ["O", 0.9782, 0.5462, 0.4852], ["Al", 0.4288, 0.1886, 0.8939], ["Si", 0.6063, 0.442, 0.7022], ["O", 0.3765, 0.9782, 0.422], ["O", 0.8741, 0.7374, 0.8552], ["Al", 0.5958, 0.9167, 0.5273], ["Si", 0.6865, 0.5166, 0.9112], ["O", 0.4852, 0.683, 0.691], ["Al", 0.0948, 0.4162, 0.7231], ["O", 0.8355, 0.7366, 0.5922], ["O", 0.5748, 0.0834, 0.5303], ["O", 0.5795, 0.1148, 0.8838], ["O", 0.9129, 0.2532, 0.6741], ["O", 0.2405, 0.228, 0.5638], ["O", 0.4897, 0.2638, 0.5917], ["O", 0.7523, 0.516, 0.8112], ["Si", 0.5985, 0.1718, 0.4913], ["Si", 0.0576, 0.5101, 0.9617], ["O", 0.2374, 0.3855, 0.7108], ["O", 0.6423, 0.5301, 0.6651], ["O", 0.67, 0.3001, 0.8282], ["Al", 0.1888, 0.8301, 0.7077], ["Si", 0.1341, 0.3319, 0.5783], ["Al", 0.1379, 0.0751, 0.4807], ["O", 0.7333, 0.11, 0.6761], ["O", 0.5084, 0.6406, 0.6119], ["O", 0.8868, 0.0179, 0.9388], ["O", 0.9979, 0.8587, 0.8069], ["O", 0.6218, 0.7144, 0.8296], ["Al", 0.3539, 0.8638, 0.9337], ["O", 0.0379, 0.844, 0.5999], ["O", 0.3808, 0.7561, 0.8377], ["O", 0.5208, 0.883, 0.4822], ["O", 0.7584, 0.7177, 0.4813], ["O", 0.1928, 0.9119, 0.6608], ["O", 0.8895, 0.2442, 0.928], ["O", 0.4359, 0.3236, 0.863], ["O", 0.985, 0.5118, 0.9198], ["O", 0.1982, 0.4938, 0.9602], ["Si", 0.5915, 0.9884, 0.9104], ["O", 0.5493, 0.1146, 0.4492], ["O", 0.193, 0.2139, 0.4733], ["Al", 0.2646, 0.6834, 0.8637], ["O", 0.751, 0.4611, 0.9539], ["Al", 0.8846, 0.3939, 0.9287], ["O", 0.5517, 0.4798, 0.9042], ["O", 0.8095, 0.2001, 0.7449], ["O", 0.3215, 0.7965, 0.7305], ["Si", 0.9582, 0.1801, 0.6346], ["Si", 0.1637, 0.133, 0.8602], ["O", 0.643, 0.0249, 0.9558], ["Al", 0.1382, 0.0337, 0.7764], ["Si", 0.9658, 0.8491, 0.7598], ["O", 0.2253, 0.9454, 0.9531], ["Si", 0.2622, 0.0782, 0.5612], ["O", 0.3487, 0.56, 0.7413], ["O", 0.6159, 0.5046, 0.7458], ["O", 0.5145, 0.0536, 0.7397], ["Si", 0.7528, 0.0481, 0.6321], ["Al", 0.3779, 0.0786, 0.7188], ["O", 0.2497, 0.08, 0.7445], ["O", 0.0155, 0.7939, 0.9584], ["O", 0.3888, 0.0506, 0.5815], ["O", 0.3448, 0.6861, 0.5618], ["O", 0.181, 0.0306, 0.8268], ["O", 0.3793, 0.0719, 0.667], ["Si", 0.0143, 0.2635, 0.8022], ["O", 0.9877, 0.0822, 0.4918], ["O", 0.7454, 0.9223, 0.5199], ["O", 0.053, 0.3983, 0.5458], ["Al", 0.7301, 0.758, 0.8697], ["O", 1.0, 0.5166, 0.7027], ["O", 0.1166, 0.7085, 0.69], ["Al", 0.1189, 0.8501, 0.9249], ["O", 0.7796, 0.4279, 0.8839], ["O", 0.0462, 0.3412, 0.7636], ["Si", 0.4094, 0.6858, 0.7321], ["Si", 0.5759, 0.6511, 0.655], ["O", 0.8995, 0.3237, 0.8243], ["O", 0.8941, 0.7081, 0.6672], ["O", 0.983, 0.3889, 0.9796], ["Si", 0.499, 0.7818, 0.814], ["Al", 0.5295, 0.1214, 0.5829], ["Si", 0.7796, 0.3959, 0.8331], ["O", 0.0994, 0.99, 0.4332], ["O", 0.5143, 0.4837, 0.8231], ["O", 0.453, 0.9606, 0.9134], ["Al", 0.6168, 0.5742, 0.7939], ["O", 0.9447, 0.8068, 0.5247], ["O", 0.6707, 0.7558, 0.6515], ["O", 0.3908, 0.4345, 0.5357], ["Si", 0.3651, 0.4193, 0.7301], ["O", 0.6933, 0.3321, 0.6947], ["Al", 0.3687, 0.3322, 0.5765], ["Si", 0.4504, 0.4691, 0.8686], ["Si", 0.451, 0.4048, 0.4907], ["Si", 0.9613, 0.7532, 0.5702], ["O", 0.0203, 0.0554, 0.647], ["Si", 0.5556, 0.0452, 0.7861], ["O", 0.1137, 0.1436, 0.9849], ["O", 0.0226, 0.6249, 0.5627], ["O", 0.0401, 0.8806, 0.8827], ["O", 0.0514, 0.1144, 0.8913], ["O", 0.5036, 0.7036, 0.7707], ["O", 0.2506, 0.7723, 0.909], ["Si", 0.914, 0.1215, 0.904], ["O", 0.992, 0.1228, 0.7858], ["O", 0.8226, 0.1155, 0.866], ["O", 0.2428, 0.4261, 0.5907], ["O", 0.4067, 0.3394, 0.7682], ["O", 0.8843, 0.3614, 0.4483], ["O", 0.5089, 0.1576, 0.8116], ["O", 0.3604, 0.3807, 0.4539], ["O", 0.3843, 0.8346, 0.6223], ["Si", 0.989, 0.6577, 0.7001], ["O", 0.466, 0.22, 0.9444], ["O", 0.817, 0.922, 0.6389], ["O", 0.708, 0.6511, 0.9068], ["O", 0.8463, 0.1371, 0.6077], ["O", 0.6061, 0.6128, 0.9862], ["Al", 0.332, 0.9702, 0.6333], ["O", 0.3362, 0.5467, 0.8744], ["O", 0.6323, 0.0401, 0.6078], ["O", 0.4679, 0.4042, 0.6951], ["O", 0.7322, 0.2096, 0.4813], ["O", 0.5373, 0.8266, 0.5629], ["Si", 0.8037, 0.7799, 0.6386], ["Al", 0.4991, 0.3155, 0.8104], ["O", 0.1887, 0.0186, 0.598], ["Si", 0.8303, 0.8347, 0.4963], ["O", 0.7678, 0.8889, 0.0088], ["O", 0.0558, 0.2631, 0.6111], ["O", 0.2839, 0.1503, 0.8855], ["O", 0.6698, 0.8927, 0.887], ["O", 0.4277, 0.7794, 0.9681], ["Si", 0.7853, 0.2268, 0.6983], ["Al", 0.8415, 0.0733, 0.771], ["O", 0.231, 0.0228, 0.5186], ["O", 0.3931, 0.3986, 0.9923], ["O", 0.0922, 0.9086, 0.742], ["O", 0.8761, 0.8884, 0.4523], ["Al", 0.2936, 0.552, 0.5514], ["O", 0.8622, 0.9382, 0.7483], ["O", 0.519, 0.92, 0.8061], ["Si", 0.4447, 0.7518, 0.5888], ["Si", 0.057, 0.5337, 0.5257], ["Si", 0.0934, 0.9486, 0.6272], ["O", 0.1914, 0.5555, 0.5135], ["O", 0.5276, 0.5187, 0.4797], ["O", 0.1179, 0.6894, 0.846]]}, "definitions": "The barrier for holes is the channel's valence edge less the insulator's, and that for electrons is the insulator's conduction edge less the channel's. By our own rule, the glass's valence edge passes over one filled level for every 20 anions, which in oxides usually puts it 0.2 to 0.7 eV under the highest, and with nitrogen can put it further. Its conduction edge passes over up to as many empty levels that are spread over fewer than ten atoms.", "run_times": ["r²SCAN and HSE06 on the channel's crystal in our DFT code (8 atoms): 44 s on 16 vCPUs (Intel Xeon).", "melt, quench and vibrations of the glass with PET-MAD, 6 runs (112 atoms): 2,626 to 3,510 s each on 4 vCPUs (AMD EPYC).", "r²SCAN relaxation of the glass in our DFT code, 6 runs (112 atoms): 91 to 248 s each on 16 vCPUs (AMD EPYC, Intel Xeon).", "levels of the glass in our DFT code, once with HSE06 and twice with dielectric-dependent PBE0, 6 runs (112 atoms): 170 to 353 s each on 16 vCPUs (AMD EPYC, Intel Xeon).", "melt and quench of the insulator on the channel with PET-MAD, 4 runs (244 atoms): 674 to 1,560 s each on 16 vCPUs (AMD EPYC, Intel Xeon).", "r²SCAN dynamics of the stack in our DFT code, 156 runs (244 atoms): 673 to 4,149 s each on 16 vCPUs (AMD EPYC, Intel Xeon).", "r²SCAN relaxation of the stack in our DFT code, 8 runs (244 atoms): 205 to 465 s each on 16 vCPUs (AMD EPYC, Intel Xeon)."]}